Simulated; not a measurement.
{"formula": "BaFe2(PO4)2", "space_group": "P3_121", "property": "altermagnetism and spin splitting", "method": {"name": "r²SCAN+U (U = 2.5 eV on Fe)", "program": "dft", "known_error": "Its classing of a given order agreed with a second analysis for all 137 antiferromagnets in our tests, and r²SCAN overstated the largest splitting by 40% in the one metal that we set against photoemission (Yang et al., arXiv:2405.12575)."}, "notes": ["These values belong to the calculated collinear order, which may well not be the real one, and another order would have others.", "The remaining notes are on the crystal's structure and ground state.", "In our tests on oxides, the gap in r²SCAN with a U missed measured ones by 0.5 eV on average, and was about as often too wide as too narrow.", "r²SCAN+U can choose the wrong magnetic order, or give one to a crystal that really has none."], "caution": "Some of these results are doubtful; see the notes after them.", "structure": {"cell": {"a": 5.268, "c": 24.783}, "sites": [["Ba", "3a", 0.0203, 0, "1/3"], ["Fe", "6c", 0.2827, 0.6616, 0.7764], ["P", "6c", 0.328, 0.6803, 0.9114], ["O", "6c", 0.0202, 0.6289, 0.9232], ["O", "6c", 0.0194, 0.571, 0.2692], ["O", "6c", 0.0655, 0.6255, 0.6048], ["O", "6c", 0.2867, 0.6125, 0.5178]], "relaxed_in": "r²SCAN+U (U = 2.5 eV on Fe)", "starting_structure": "a calculated one from the Open Quantum Materials Database"}, "values": {"is_altermagnet": true, "largest_spin_moment_within_a_sphere_μB": 3.31, "wave_type": "d", "mean_splitting_in_the_top_1_eV_of_filled_states_eV": 0.004, "mean_splitting_in_the_bottom_1_eV_of_empty_states_eV": 0.009, "largest_splitting_in_those_filled_states_eV": 0.014, "is_clearly_below_other_sorts_of_order": false, "best_other_order_less_best_altermagnet_meV_per_magnetic_atom": 0.0}, "measured": ["Measured on BaFe2(PO4)2 (R-3): ordered moment 5 μB (for Fe, powder neutron diffraction)."], "ground_state": {"method": "r²SCAN+U", "program": "dft", "energy_above_hull_meV_per_atom": 30, "magnetic_order": "antiferromagnetic", "kind_of_order_is_decided_in_this_method": false}, "notes_on_the_results": {"notes": ["In the calculated order, spins are opposed in all of the Fe–Fe pairs at 4.13 Å and in all at 4.18 Å. The real crystal's pattern can be another.", "It is an altermagnet, of d-wave type. No translation or inversion takes one spin's atoms to the other's, but a twofold rotation does. So the two spins' bands are split, with a sign that changes across two surfaces through Γ. Of the orders that were searched, the best that isn't an altermagnet lies within 0.5 meV per Fe of it, which is too close to rank. That compares the best order of each sort on the structure and k-points of the search's rougher runs, and so leaves out what each gains by relaxing. The two oppose about the same shares of the near pairs of spins, so a list of orders by those shares may show them as one. An order that alternates from cell to cell is no altermagnet. For each of the 5 distinct ways to double the cell, the one that is most like this order was also run, with no atom moved from this order's own relaxed structure. The lowest of those, which alternates across the (001) planes, lies within 0.5 meV per Fe of it, which is too close to rank. The energy that is given for the best other order counts the lowest of the doubled cells too.", "The splittings leave out spin–orbit coupling, and are between each band and the same band of the other spin at its k-point. A mean splitting is over a mesh of 251 k-points that is skewed to keep off the planes where symmetry allows no splitting. The largest splitting found in the top 1 eV of the filled states is 0.014 eV, between −0.04 and −0.02 eV from the valence top, at a point near k = (0.17, 0.17, 0). Bands are paired in order of energy, which understates a splitting where they cross. Here k is in the reciprocal axes of the conventional cell.", "The remaining notes are on the crystal's structure and ground state.", "The crystal lies 30 meV per atom above another structure of this formula, one from the Materials Project in space group R-3.", "The magnetic order is undecided, since the lowest states are too close to rank with confidence.", "The gap depends on the order: in r²SCAN+U and on the same k-points, another state, with a net moment of 2.7 μB per formula unit, has a gap that is 0.08 eV narrower."]}, "run_times": {"this_property": ["r²SCAN+U single point with band energies (39 atoms, 98 k-points, bands at 125 k-points, spin-polarised): 3.3 min on 16 vCPUs (AMD EPYC).", "r²SCAN+U single point, 6 runs (spin-polarised): from 43 s to 4.4 min (both of those: 78 atoms, 36 k-points) on 16 vCPUs, summing to 10 min.", "Together these used 3.5 vCPU-hours."]}}